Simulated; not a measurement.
{"formula": "Co2ZnGa", "space_group": "I4/mmm", "property": "surface energy and work function", "of": {"face": "(1 0 1)", "terminations": ["half a plane of Co, with Ga at 0.83 Å beneath it as cut", "half a plane of Co, with Zn at 0.83 Å beneath it as cut"]}, "method": {"name": "r²SCAN on a slab", "program": "dft", "known_error": "In our r²SCAN tests on four faces of Fe and Ni, work functions were 0.25 to 1.0 eV too low, and Fe's mean surface energy matched measurement; other magnets' are untested."}, "notes": ["The slab was started in the crystal's magnetic order, and no other was tried at the face.", "The surface stress is rough: in our test on one face of a metal, it went from 0.8 to 1.9 N/m with the mesh and the thickness.", "The moments are sizes, for each element's outermost atoms, however deep those lie. Each is within a sphere whose radius is about 0.4 of its atom's shortest bond, so a change in that bond at the face changes the value by that alone.", "The cut leaves half of one plane on each side, and a face that ends in a whole plane can have very different values.", "The cut breaks 21.1 Co–Ga (2.48 Å), 21.1 Co–Zn (2.48 Å), 14.1 Co–Co (2.81 Å) and 14.1 Zn–Ga (2.81 Å) bonds per nm², for the two new faces together.", "The slab's two sides differ, so its energy and stress are their means, and any pair of numbers is in the order of the terminations.", "The slab is bare and stoichiometric. A learned potential (PET-OMat) chose its cut and starting positions, from which r²SCAN relaxed it, with its middle held. A reconstruction may have been missed, and no other thickness was tried.", "The remaining notes are on the crystal's structure and ground state.", "r²SCAN puts the magnetic metals Cr, Fe and Co too low in energy beside many of their compounds, so one that has been made can seem unstable, most of all where that element is among its competing phases.", "r²SCAN can give a metal moments that are too large, or that the real one lacks, and can choose the wrong order."], "caution": "Some of these results are doubtful; see the notes after them.", "structure": {"cell": {"a": 3.971, "c": 5.958}, "sites": [["Co", "4d", 0, 0.5, 0.25], ["Zn", "2a", 0, 0, 0], ["Ga", "2b", 0, 0, 0.5]], "relaxed_in": "r²SCAN", "starting_structure": "a calculated one from the Open Quantum Materials Database", "slab": {"atoms": 32, "thickness_A": 13.2, "surface_cell": {"a": 3.97, "b": 7.16, "gamma": 90.0}}}, "values": {"mean_surface_energy_J_per_m2": 2.0, "work_function_eV": [4.53, 4.61], "mean_tensile_surface_stress_averaged_over_directions_N_per_m": 1.9, "outer_atoms_move_out_from_slab_middle_A": [{"Co": -0.22}, {"Co": -0.24}], "moment_within_spheres_of_topmost_atoms_μB": [{"Co": 1.9}, {"Co": 1.91}], "their_moment_within_spheres_in_the_crystal_μB": [{"Co": 1.16}, {"Co": 1.16}]}, "ground_state": {"method": "r²SCAN", "program": "dft", "energy_above_hull_meV_per_atom": 49, "magnetic_order": "antiferromagnetic"}, "notes_on_the_results": {"notes": ["The final run, on a finer mesh than the relaxation's, leaves forces of up to 0.20 eV/Å, so the moves are rough.", "Another cut of this face gives 2.05 J/m², as the mean of its two sides.", "Another cut of this face gives 2.06 J/m².", "The remaining notes are on the crystal's structure and ground state.", "The crystal's relaxation began in space group Fm-3m with 4 atoms in the primitive cell, and didn't keep that symmetry.", "Against the structure on which the magnetic orders were first compared, the lowest one's relaxation strains the crystal by up to 4.9%."]}, "run_times": {"this_property": ["The learned potential PET-OMat, first guess at the structure, which DFT may not use (8 atoms): 9 s on 4 vCPUs (Intel Xeon).", "The learned potential PET-OMat, screening and relaxations of candidate slabs, 3 runs (at most 96 atoms): from 24 s (1 face) to 2.5 min (14 faces) on 16 vCPUs, summing to 3.6 min.", "r²SCAN relaxation in a fixed cell, 6 runs (spin-polarised, cell with vacuum): from 58 s (16 atoms, 100 k-points, 5 steps) to 10 min (64 atoms, 30 k-points, 5 steps) on 16 vCPUs, summing to 32 min.", "r²SCAN single point, 11 runs (spin-polarised): from 10 s (8 atoms, 2,156 k-points) to 9.4 min (64 atoms, 56 k-points, cell with vacuum) on 16 vCPUs, summing to 23 min.", "Together these used 15 vCPU-hours.", "These runs were for 6 cuts of its faces together."]}}